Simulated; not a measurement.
{"formula": "SrIn2As2", "space_group": "P6_3/mmc", "property": "relaxed structure and ground state", "method": {"name": "vdW-DF2", "program": "VASP 6.6.1", "in_general": "The crystal is relaxed with density functional theory in VASP, a plane-wave PAW code, using vdW-DF2, a nonlocal van der Waals functional, with spin. DFT starts from a learned potential's guess (PET-MAD or PET-OMat) where that lies near the starting structure, and from the starting structure too where the guess goes far. A few collinear magnetic orders are tried wherever a moment survives, and the relaxation keeps the starting symmetry unless such an order lowers it. All this is at 0 K, for perfectly ordered crystals, without zero-point energy, spin–orbit coupling or a Hubbard U. VASP gives the energies, forces and stresses, and our own optimiser moves the atoms and the cell, with the stress corrected for the finite cutoff."}, "values": {"volume_Å3_per_atom": 31.96, "density_g_per_cm3": 4.85, "formation_energy_eV_per_atom": -0.652, "band_gap_eV": 0.0, "magnetic_order": "none"}, "structure": {"cell": {"a": 4.437, "c": 18.749}, "sites": [["Sr", "2a", 0, 0, 0], ["In", "4f", "1/3", "2/3", 0.1723], ["As", "4f", "1/3", "2/3", 0.6066]], "relaxed_in": "vdW-DF2", "starting_structure": "a calculated one from the Materials Project", "before_relaxation": {"space_group": "P6_3/mmc", "cell": {"a": 4.259, "c": 18.205}, "sites": [["Sr", "2a", 0, 0, 0], ["In", "4f", "1/3", "2/3", 0.1731], ["As", "4f", "1/3", "2/3", 0.6088]]}}, "notes_on_the_results": {"notes": ["Relaxed SrIn₂As₂: space group P6_3/mmc, 10 atoms in the primitive cell, 31.96 Å³ per atom, 4.85 g/cm³", "Neighbours: Sr has 6 As at 3.25 Å [SrAs₆ octahedron, angles 86 to 94°]. In has 3 As at 2.84 Å and 1 In at 2.92 Å [InAs₃, with angles of 103°]. As has 3 In at 2.84 Å and 3 Sr at 3.25 Å.", "Formation energy: −0.652 eV per atom, from fcc Sr (space group Fm-3m), tetragonal In (space group I4/mmm) and grey As (space group R-3m).", "Magnetism: no moments survive from a start with parallel spins.", "Band gap (vdW-DF2): none, or under 0.05 eV, as the valence and conduction bands touch or nearly do. They are at most 0.01 eV apart, and the search goes no further. The density of states at the Fermi level, averaged over about 0.1 eV, is under 0.02 per eV per atom."]}, "run_times": {"this_calculation": ["VASP, vdW-DF2 single point, 2 runs (10 atoms): 59 s (25 k-points, spin-polarised, light settings) and 2.4 min (98 k-points) on 16 vCPUs (AMD EPYC).", "The learned potential PET-OMat, finite-difference Hessian to precondition DFT's relaxation (10 atoms): 7 s on 4 vCPUs (Intel Xeon).", "VASP, vdW-DF2 relaxation (10 atoms, 54 k-points, 4 steps): 17 min on 16 vCPUs (AMD EPYC).", "VASP, vdW-DF2 single point with band energies (10 atoms, 98 k-points, bands at 252 k-points): 19 min on 16 vCPUs (AMD EPYC).", "Together these used 10 vCPU-hours."]}}